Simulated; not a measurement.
{"formula": "NaBH4", "space_group": "P4_2/nmc", "property": "lattice thermal conductivity", "of": {"temperature_K": 300}, "method": {"name": "the phonons' Boltzmann equation with three-phonon, four-phonon and isotope scattering, and wave-like tunnelling between branches, on forces from r²SCAN", "program": "The DFT code, phono3py 4.13 and FourPhonon 1.3, with our own scripts for the force constants", "known_error": "In our tests near 300 K, some in PBEsol, crystals that were too anharmonic for this method or had imaginary modes came out at 0.3 to 4 times the measured value."}, "notes": ["The crystal is taken as perfectly ordered, and any mixing of its elements on one kind of site, as in a solid solution, would usually lower the conductivity, and greatly if their masses differ widely.", "Wavevectors q are in the reciprocal axes of the conventional cell.", "The remaining notes are on the crystal's structure and ground state.", "The gap in r²SCAN is typically 20 to 30% too narrow, by our tests."], "caution": "Some of these results are doubtful; see the notes after them.", "structure": {"origin_choice": 2, "cell": {"a": 4.294, "c": 5.802}, "sites": [["Na", "2a", 0.75, 0.25, 0.75], ["B", "2b", 0.75, 0.25, 0.25], ["H", "8g", 0.25, 0.5175, 0.6295]], "relaxed_in": "r²SCAN", "starting_structure": "a calculated one from the Materials Project"}, "values": {"conductivity_W_per_m_K": null}, "ground_state": {"method": "r²SCAN", "program": "dft", "energy_above_hull_meV_per_atom": 0, "magnetic_order": "none"}, "notes_on_the_results": {"notes": ["The conductivity isn't settled, since at 300 K the calculated widths of its phonons are on average 45.0% of their frequencies, counting none as over 100%, and we trust this perturbation theory only up to 8%. Without four-phonon scattering, whose calculated rates are unsure once they are so high, the mean width would be 14.0%. The fitted force constants give no imaginary phonon.", "The solution itself came to 1.61 W/(m K), as a mean over directions. That and the figures below may be far off, and count as no values. In our tests, crystals that were too anharmonic mostly came out at 0.4 to 0.9 times their measured conductivities, but CuI at 4 times. The force constants were fitted to the forces in 76 randomly displaced supercells, with Born charges found by perturbation theory with r²SCAN.", "By direction, the solution came to 1.53 W/(m K) in the plane of a and b, and 1.75 along c.", "The heat capacity is 2.21 MJ/(m³ K). In displacements as large as classical thermal motion's, the cubic forces are 19% of the harmonic ones. The strongest bonds set that figure, which says little of a loosely held atom. Over all the modes, most of which carry little heat, the phonons' widths are on average 45.0% of their frequencies, and would be 14.0% without four-phonon scattering. Four-phonon collisions make 39% of the scattering of those that carry the heat.", "Half of the heat is carried by phonons below 66 cm⁻¹, and nine tenths below 189, in a spectrum that reaches 2464 and whose widest gap runs from 1302 to 2379. Half is carried by free paths of over 2.5 nm, in modes that hold 1.1% of the heat capacity. Half is carried by phonons that are faster than 3.1 km/s, and half by those that live longer than 0.73 ps. These medians follow whichever modes still carry the heat, so more scattering can raise them.", "By frequency, in steps of 25 cm⁻¹ from zero, the shares of the heat are 10, 21, 26, 10, 12, 5, 5, 3, 3 and 1%, with 4% above 250. By branch, counted from the lowest at each wavevector, the first 6 carry 15, 28, 26, 5, 9 and 4%, and the other 30 together 14%.", "These are the 8 modes with the largest shares of the heat on this mesh of 847 wavevectors, each with its number of equivalent wavevectors, its frequency, speed and lifetime, and their joint share: branch 3 at q = (1/11, 0, 0), ×4, 42 cm⁻¹, 5.7 km/s, 4.3 ps, 7.0%; branch 3 at q = (1/11, 0, 1/7), ×8, 62 cm⁻¹, 5.6 km/s, 2.1 ps, 6.6%; branch 2 at q = (1/11, 0, 0), ×4, 20 cm⁻¹, 3.0 km/s, 13 ps, 5.7%; branch 2 at q = (1/11, 1/11, 1/7), ×8, 43 cm⁻¹, 3.1 km/s, 3.4 ps, 2.8%; branch 3 at q = (0, 0, 1/7), ×2, 53 cm⁻¹, 6.3 km/s, 2.1 ps, 2.5%; branch 3 at q = (1/11, 1/11, 1/7), ×8, 69 cm⁻¹, 5.0 km/s, 1.2 ps, 2.5%; branch 2 at q = (1/11, 1/11, 0), ×4, 37 cm⁻¹, 3.4 km/s, 4.6 ps, 2.3%; branch 2 at q = (1/11, 0, 1/7), ×8, 38 cm⁻¹, 3.5 km/s, 2.0 ps, 2.2%. The modes nearest Γ also stand for the longer waves that the mesh misses, so their shares, and those of the lowest frequencies, depend on the mesh. The four-phonon rates are sampled at random, so the lifetime and share of a mode that is scattered mostly that way can be far off.", "It would be 34% higher without four-phonon scattering, the same with one isotope of each element, and the same by relaxation times, which treat every collision as resisting the flow. Tunnelling between modes gives 62% of it, or 0.99 W/(m K), which is left out of the shares of the heat above. Our own correction for the longest sound waves, which phono3py's mesh samples poorly, gives 6% of the conductivity. In grains of 100 nm, whose walls scatter every phonon, it is 1.55 W/(m K), or 96% as much. That includes 0.99 W/(m K) of tunnelling, which was calculated again with the walls' scattering added to the modes' widths. Of the heat in those grains, tunnelling aside, half is carried below 71 cm⁻¹ and nine tenths below 195, and the lowest three branches carry 66%. With tunnelling, the conductivity within such a grain is 1.48 W/(m K) along a, 1.48 along b and 1.70 along c. Tunnelling isn't calculated again for the mean values without four-phonon scattering and with one isotope of each element, but is held at 0.99 W/(m K).", "By the fitted force constants, the lowest optical mode at Γ is 105 cm⁻¹, moving the atoms mostly perpendicular to c, with 98% of its kinetic energy on Na; and the lowest mode of the waves that double the cell, at Z, is 69 cm⁻¹, moving the atoms mostly perpendicular to c, with 61% of its kinetic energy on Na, 29% on B and 10% on H. A mode can be low because its atoms are heavy, so these shares needn't show which atom is held most loosely.", "At 300 K its phonons are strongly damped. Heat then also shifts their frequencies, which is left out, and can change the value by a third or more. The widths and the four-phonon share may be too high, and the conductivity too low, since the crystal has stiff bonds, with phonons up to 2464 cm⁻¹, and where such bonds swing, as in a molecular ion, this method can overstate four-phonon scattering. Hydrogen's zero-point motion is large, and its effect on the force constants is left out. In our test, r²SCAN gave LiH 1.5 times its measured conductivity, and NaH 3 times a pressed pellet's.", "A separate calculation of its harmonic spectrum, by frozen waves, found no imaginary mode at its own wavevectors."]}, "run_times": {"this_property": ["Drawing of randomly displaced supercells: 1 s on 4 vCPUs (AMD EPYC).", "r²SCAN single point, 52 runs: from 5 s (60 atoms, 12 k-points) to 12 s (60 atoms, 36 k-points) on 16 vCPUs (AMD EPYC), summing to 5.4 min.", "r²SCAN single point, 28 runs: from 7 s (36 atoms, 18 k-points) to 15 s (48 atoms, 12 k-points) on 4 vCPUs, summing to 4.7 min.", "r²SCAN DFPT permittivity and Born charges with their ground state (12 atoms, 96 k-points, further k-points of its own for the field's response): 9 s on 4 vCPUs (Intel Xeon).", "phono3py and FourPhonon, phonon Boltzmann transport with three-phonon scattering and randomly sampled four-phonon processes, after a fit of force constants to given forces (12 atoms, 847 three-phonon q-points): 6.2 min on 16 vCPUs (AMD EPYC).", "Together these used 3.4 vCPU-hours."]}}